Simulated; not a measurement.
{"series": "Ir(cyclo[CCH2CH2CHCHCH2CH2CH])* → Ir* + cyclo[CCH2CH2CHCHCH2CH2CH]*, on the clean faces of conductors", "what_changes": "the face", "about": "These values are gathered from the members' own records, and the series may have further members that aren't given here. A pair of members is compared in the methods that have both. The methods disagree on it if two put it in opposite orders, each by more than any stated margin, and it's otherwise too close to tell if one is within that margin. Signs are counted likewise. A percentage is null where the mean size is within the margin. Agreement between methods doesn't show that they're right.", "quantities": [{"quantity": "the reaction's energy, in eV", "methods_and_checks": ["Plane-wave PAW DFT. rev-vdW-DF2 made the structures and vibrations, from starts that learned potentials proposed, and r²SCAN+rVV10, optB88-vdW and RPBE are single points on those structures. optB88-vdW is close kin to rev-vdW-DF2, so their agreement shows little, and RPBE has no dispersion, so it binds large fragments too weakly. A star marks what is adsorbed. Each fragment is alone in its cell on a clean face, where a film that grows is crowded and rough. Energies are electronic, with no zero-point energy unless they say so. Against 9 binding energies of H, O and small molecules on Ru, Rh and Ir, derived from measurements, the mean absolute error was 0.33 eV (29% of the mean size) in rev-vdW-DF2, 0.49 (43%) in r²SCAN+rVV10, 0.33 (29%) in optB88-vdW and 0.29 (25%) in RPBE. In rev-vdW-DF2, all of them were too strong. RPBE's error is mostly that of NH₃ and two alkanes, which it binds too weakly or not at all. In rev-vdW-DF2, 7 differences between them of over 0.2 eV (0.61 on average) were 25% off, and 100% had the right sign. So rev-vdW-DF2 missed our pass mark (0.2 eV and 25%, with differences under 50% off and 85% right in sign). Trends between faces are barely tested. No measured case had a halogen, a precursor or a large ligand, or was on Mo or a compound. In all 26 whole reactions that were checked against tabulated enthalpies (of metal halides, carbonyls and RuO₄), all four methods put the way from the gaseous precursor to the film too far uphill, by a mean 1.6 to 1.9 eV a molecule (47% to 57% of the mean size). Their spread doesn't show this error, and how it's shared among the steps is unknown."], "members": [{"member": "Ir(100)", "rev-vdW-DF2": 0.47, "r²SCAN+rVV10": 0.46, "optB88-vdW": 0.44, "RPBE": 0.76}, {"member": "Ir(111)", "rev-vdW-DF2": 1.13, "r²SCAN+rVV10": 1.2, "optB88-vdW": 1.15, "RPBE": 1.54}, {"member": "Ir(211)", "rev-vdW-DF2": 0.36, "r²SCAN+rVV10": 0.26, "optB88-vdW": 0.42, "RPBE": 0.52}, {"member": "IrSi(011)", "rev-vdW-DF2": 1.58, "r²SCAN+rVV10": 1.66, "optB88-vdW": 1.48, "RPBE": 1.76}], "agreement": {"margin": 0.05, "all methods but RPBE": {"on_each_member's_sign": {"agree": 4, "disagree": 0}, "on_each_pair's_order": {"agree": 5, "disagree": 0, "too_close_to_tell": 1}}, "all methods": {"on_each_member's_sign": {"agree": 4, "disagree": 0}, "on_each_pair's_order": {"agree": 5, "disagree": 0, "too_close_to_tell": 1}}, "r²SCAN+rVV10 against rev-vdW-DF2": {"on_each_member's_sign": {"agree": 4, "disagree": 0}, "on_each_pair's_order": {"agree": 6, "disagree": 0}, "mean_difference": 0.01, "mean_absolute_difference_as_percent_of_the_mean_size": 7.3, "mean_absolute_difference_in_changes_between_members_as_percent_of_their_mean_size": 14.4}, "optB88-vdW against rev-vdW-DF2": {"on_each_member's_sign": {"agree": 4, "disagree": 0}, "on_each_pair's_order": {"agree": 5, "disagree": 0, "too_close_to_tell": 1}, "mean_difference": -0.0125, "mean_absolute_difference_as_percent_of_the_mean_size": 5.9, "mean_absolute_difference_in_changes_between_members_as_percent_of_their_mean_size": 12.3}, "RPBE against rev-vdW-DF2": {"on_each_member's_sign": {"agree": 4, "disagree": 0}, "on_each_pair's_order": {"agree": 6, "disagree": 0}, "mean_difference": 0.26, "mean_absolute_difference_as_percent_of_the_mean_size": 29.4, "mean_absolute_difference_in_changes_between_members_as_percent_of_their_mean_size": 19.9}}}, {"quantity": "the barrier, as the rise from the reactants to the highest of them, the top and the products, in eV", "methods_and_checks": ["Plane-wave PAW DFT. rev-vdW-DF2 made the structures and vibrations, from starts that learned potentials proposed, and r²SCAN+rVV10, optB88-vdW and RPBE are single points on those structures. optB88-vdW is close kin to rev-vdW-DF2, so their agreement shows little, and RPBE has no dispersion, so it binds large fragments too weakly. A star marks what is adsorbed. Each fragment is alone in its cell on a clean face, where a film that grows is crowded and rough. Energies are electronic, with no zero-point energy unless they say so. Against 15 barriers of small molecules on Ru, Rh, Ir and NiAl, derived from measurements (three are those of functionals that match molecular beams, one of them RPBE), the mean absolute error was 0.41 eV (46% of the mean size) in rev-vdW-DF2, 0.50 (55%) in r²SCAN+rVV10, 0.35 (39%) in optB88-vdW and 0.16 (18%) in RPBE. On average rev-vdW-DF2 put the 7 from the gas 0.56 eV (77%) too low, the 5 splittings on the surface 0.29 eV (31%) too low and the 3 recombinations 0.28 eV (22%) too high. In rev-vdW-DF2, 29 differences between them of over 0.2 eV (0.87 on average) were 58% off, and 86% had the right sign. So rev-vdW-DF2 missed our pass mark (0.2 eV and 25%, with differences under 50% off and 85% right in sign). RPBE met it. Trends between faces are barely tested. No measured case had a halogen, a precursor or a large ligand, or was on Mo or a silicide. In all 26 whole reactions that were checked against tabulated enthalpies (of metal halides, carbonyls and RuO₄), all four methods put the way from the gaseous precursor to the film too far uphill, by a mean 1.6 to 1.9 eV a molecule (47% to 57% of the mean size). Their spread doesn't show this error, and how it's shared among the steps is unknown."], "members": [{"member": "Ir(100)", "note": "The Ir–C distance is already 2.69 Å in the minimum before this saddle, which is past what counts as a bond. Further bonds part past its top. ", "r²SCAN+rVV10": 1.11, "optB88-vdW": 1.26, "RPBE": 1.67}, {"member": "Ir(111)", "rev-vdW-DF2": 1.83, "r²SCAN+rVV10": 1.95, "optB88-vdW": 1.72, "RPBE": 1.99}, {"member": "Ir(211)", "rev-vdW-DF2": 1.82, "r²SCAN+rVV10": 1.94, "optB88-vdW": 1.72, "RPBE": 1.71}, {"member": "IrSi(011)", "note": "On the lowest proposed path DFT couldn't converge this step's saddle, so the barrier is only an estimate, which may be too high or too low.", "rev-vdW-DF2": 1.97, "r²SCAN+rVV10": 2.31, "optB88-vdW": 1.59, "RPBE": 1.76}]}]}